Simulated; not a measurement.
{"formula": "SmCoH6", "space_group": "R-3m", "property": "Bader charges", "method": {"name": "r²SCAN, with Bader's analysis of the density", "program": "our DFT code", "known_error": "In our tests on ten compounds of lanthanides with 4f in the core, our DFT code's charge on the lanthanide was 0.03 to 0.08 e higher than VASP's, and no other element's differed by more."}, "notes": ["A Bader charge is not an oxidation state: in a salt it's usually smaller, and in an alloy it also counts how the atoms share the space.", "Our own script averages the atoms' charges, and gives any maximum of the density on a bond between two like atoms of a non-metal or metalloid to those atoms.", "The remaining notes are on the crystal's structure and ground state.", "Sm is calculated as trivalent, with its 4f electrons held in the core, so their moment and levels are left out. Its PAW file is pslibrary's, regenerated with an added f projector that was set by agreement with VASP.", "Sm's empty 4f level may really lie below the conduction band, and narrow the gap.", "The gap in r²SCAN is usually too narrow, unless a real 4f level lies inside it."], "structure": {"cell": {"a": 4.376, "c": 11.156}, "sites": [["Sm", "3a", 0, 0, 0], ["Co", "3b", 0, 0, 0.5], ["H", "18h", 0.1671, 0.8329, 0.2407]], "relaxed_in": "r²SCAN", "starting_structure": "a calculated one from the Alexandria database"}, "values": {"mean_charges_e": {"Sm": 2.03, "Co": 0.31, "H": -0.39}, "mean_basin_volumes_Å3": {"Sm": 16.5, "Co": 10.6, "H": 5.8}}, "ground_state": {"method": "r²SCAN", "program": "our DFT code", "energy_above_hull_meV_per_atom": 0, "magnetic_order_without_4f_moments": "none"}, "run_times": {"this_property": ["Our DFT code, r²SCAN single point with Bader charges (8 atoms, 9×9×9 k-mesh): 9 s on 4 vCPUs (Intel Xeon)."]}}